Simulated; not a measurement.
{"formula": "Eu5Zr3S12", "space_group": "P-62m", "property": "electric field gradients and quadrupole couplings", "method": {"name": "r²SCAN", "program": "dft", "known_error": "These runs use the DFT code's usual PAW data, as the ground state did."}, "notes": ["The gradients are for atoms at rest. Vzz is the tensor's principal value of largest size. A coupling is the size of eQVzz/h, for the isotope's tabulated quadrupole moment Q (Stone, IAEA, INDC(NDS)-0833, 2021). A site's number counts its element's sites in the structure's order.", "Spin–orbit coupling is left out, which can move the gradients at and beside Eu. In our tests it moved some heavy elements' by next to nothing, and Bi's in Bi₂Se₃ by over half.", "We haven't compared a gradient at Eu with measurement, so the known error doesn't cover it.", "The gradients are those of the magnetic state, whose order, uneven filling of the orbitals or slight distortion can give a site a gradient or an asymmetry that the structure's symmetry forbids. Where it makes a site's atoms differ, the largest is given. An NQR line leaves out the hyperfine field of that order, which would split it.", "The remaining notes are on the crystal's structure and ground state.", "r²SCAN can make the volume of a compound of divalent Eu 5% too small.", "r²SCAN can choose the wrong magnetic order in a metal."], "caution": "Some of these results are doubtful; see the notes after them.", "structure": {"cell": {"a": 11.714, "c": 3.915}, "sites": [["Eu", "2c", "1/3", "2/3", 0], ["Eu", "3f", 0.2866, 0, 0], ["Zr", "3g", 0.6745, 0, 0.5], ["S", "3f", 0.5327, 0, 0], ["S", "3f", 0.8221, 0, 0], ["S", "6k", 0.196, 0.4477, 0.5]], "relaxed_in": "r²SCAN", "starting_structure": "a calculated one from the Materials Project"}, "values": {"sites": {"Eu1": {"Vzz_1e21_V_per_m2": -12.7, "asymmetry": 0.0, "isotope": "151Eu", "quadrupole_coupling_size_MHz": 278, "highest_NQR_line_MHz": 83.4}, "Eu2": {"Vzz_1e21_V_per_m2": 7.02, "asymmetry": 0.44, "isotope": "151Eu", "quadrupole_coupling_size_MHz": 153, "highest_NQR_line_MHz": 44.4}, "Zr": {"Vzz_1e21_V_per_m2": 3.7, "asymmetry": 0.86, "isotope": "91Zr", "quadrupole_coupling_size_MHz": 15.8, "highest_NQR_line_MHz": 4.27}, "S1": {"Vzz_1e21_V_per_m2": -1.45, "asymmetry": 0.77, "Vzz_axis": "at right angles to c", "isotope": "33S", "quadrupole_coupling_size_MHz": 2.43, "highest_NQR_line_MHz": 1.33}, "S2": {"Vzz_1e21_V_per_m2": -2.0, "asymmetry": 0.91, "Vzz_axis": "at right angles to c", "isotope": "33S", "quadrupole_coupling_size_MHz": 3.35, "highest_NQR_line_MHz": 1.89}, "S3": {"Vzz_1e21_V_per_m2": 2.62, "asymmetry": 0.57, "Vzz_axis": "at right angles to c", "isotope": "33S", "quadrupole_coupling_size_MHz": 4.4, "highest_NQR_line_MHz": 2.31}}}, "ground_state": {"method": "r²SCAN", "program": "dft", "energy_above_hull_meV_per_atom": 0, "magnetic_order": "ferromagnetic", "kind_of_order_is_decided_in_this_method": false}, "notes_on_the_results": {"notes": ["At Eu1, Eu2 and Zr, a coarser mesh of k-points may change the gradient by up to a quarter, or by 0.04 × 10²¹ V/m² where it is small.", "Where the asymmetry is near 1, Vzz's sign and axis say little.", "The remaining notes are on the crystal's structure and ground state.", "The magnetic order is undecided, since the lowest states are too close to rank with confidence.", "A non-collinear magnetic order, of which none was calculated, is likely to be lower.", "r²SCAN puts europium's filled 4f states too high, which often closes a gap, and then makes its magnetic order unreliable. In that functional the crystal's electrons nearly fill whole bands, so the real one may well be a semiconductor."]}, "run_times": {"this_property": ["r²SCAN single point with electric field gradients (20 atoms, 576 k-points, spin-polarised): 5.0 min on 16 vCPUs (Intel Xeon).", "r²SCAN single point with electric field gradients on a coarser k-mesh as a check (20 atoms, 325 k-points, spin-polarised): 8.7 min on 4 vCPUs (Intel Xeon).", "Together these used 1.9 vCPU-hours."]}}